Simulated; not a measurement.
{"formula": "Nb2AuGa", "space_group": "P4/mmm", "property": "electric field gradients and quadrupole couplings", "method": {"name": "r²SCAN", "program": "dft", "known_error": "These runs use's own PAW data, which differ from the ground state's."}, "notes": ["The gradients are for atoms at rest. Vzz is the tensor's principal value of largest size. A coupling is the size of eQVzz/h, for the isotope's tabulated quadrupole moment Q (Stone, IAEA, INDC(NDS)-0833, 2021).", "Spin–orbit coupling is left out, which can move the gradients at and beside Au. In our tests it moved some heavy elements' by next to nothing, and Bi's in Bi₂Se₃ by over half."], "caution": "Some of these results are doubtful; see the notes after them.", "values": {"sites": {"Nb": {"Vzz_1e21_V_per_m2": -4.3, "asymmetry": 0.35, "isotope": "93Nb", "quadrupole_coupling_size_MHz": 33.3, "highest_NQR_line_MHz": 5.49}, "Au": {"Vzz_1e21_V_per_m2": -25.8, "asymmetry": 0.0, "Vzz_axis": "along c", "isotope": "197Au", "quadrupole_coupling_size_MHz": 341, "highest_NQR_line_MHz": 171}, "Ga": {"Vzz_1e21_V_per_m2": -8.51, "asymmetry": 0.0, "isotope": "69Ga", "quadrupole_coupling_size_MHz": 35.2, "highest_NQR_line_MHz": 17.6}}}, "structure": {"cell": {"a": 3.959, "c": 4.303}, "sites": [["Nb", "2e", 0, 0.5, 0.5], ["Au", "1a", 0, 0, 0], ["Ga", "1c", 0.5, 0.5, 0]], "relaxed_in": "r²SCAN", "starting_structure": "a calculated one from the Alexandria database"}, "ground_state": {"method": "r²SCAN", "program": "dft", "energy_above_hull_meV_per_atom": 74, "magnetic_order": "none"}, "notes_on_the_results": {"notes": ["By Löwdin's projections in the DFT code, Au's d orbitals hold 9.46 electrons, and dxy + dx²−y² − (dxz + dyz)/2 − dz² is +0.03, with z along the axis of Vzz. These counts move charge from anions to cations, so they compare only between sites with like neighbours, and to about 0.03 electron. A positive imbalance makes Vzz more positive, but uneven p orbitals, which aren't counted, often outweigh it.", "The gradient at Au is less sure than the known error says. Those of linear gold(I) were 11 to 38% too small, and those of square-planar gold(III) up to 1.9 mm/s off, most of all where the measured one is near zero.", "At Nb and Ga, a coarser mesh of k-points may change the gradient by up to a quarter, or by 0.04 × 10²¹ V/m² where it is small."]}, "run_times": {"this_property": ["r²SCAN single point with electric field gradients (4 atoms, 14,112 k-points): 4.6 min on 4 vCPUs (Intel Xeon).", "r²SCAN single point with electric field gradients on a coarser k-mesh as a check (4 atoms, 5,850 k-points): 79 s on 4 vCPUs (Intel Xeon).", "r²SCAN single point (4 atoms, 3,136 k-points): 19 s on 4 vCPUs (AMD EPYC).", "Together these used 25 vCPU-minutes."]}}